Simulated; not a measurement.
{"material": "I4₁/amd Sn(110) on Fm-3m NdSe(100)", "family": "joints between two conductors", "design": {"substrate": "NdSe", "film": "Sn", "fit": 1}, "method": "One abrupt interface between two stoichiometric slabs in vacuum, at 0 K, with the film strained to the substrate. Indices are on the axes of each space group's standard setting. Each crystal was relaxed beforehand in r²SCAN+rVV10 in VASP. The learned potential PET-MAD ranked its faces and endings, and with D3 chose the arrangement, and but for magnetic metals and some other magnets set the film's thinning and inner displacements and each slab's far face, which DFT holds as they are. r²SCAN+rVV10 in our DFT code (PAW, 480 eV, dipole correction) relaxed up to 6 Å on each side of the interface, and the same atoms of each slab alone, for up to three pairs of endings. The values are those of the pair with the highest work of separation less the cost of its two cuts, which is the potential's less what the bare slabs gain in DFT.", "check_against_measurements": {"summary": "The works were compared with published values for 30 pairs. The 6 pairs of solid elements, whose values rest on estimated surface energies, were 0.27 J/m² off (root mean square), but the 24 of a metal on a carbide, nitride or boride, mostly measured as liquid drops and then raised by 28% (the median by which the solid metals' calculated surface energies exceed their liquids' measured surface tensions), were 1.3 J/m² too high on average, and their differences hardly beat predicting none (1.15 against 1.26 J/m²). The work functions of 41 faces, nearly all of elements, were 0.31 eV off, and 0.11 eV too low on average. Works between other compounds, and the distance, are unchecked. About a fifth of the library was added after this comparison: most of its magnets, ordered alloys and semimetals, every crystal of over 24 atoms, and those with Pr, Nd or a noble gas.", "properties": {"work of separation": {"bar": "missed, with an error in a change of 1.18 J/m², against a bar of 0.45 and 1.44 for predicting no change", "least_change_taken_as_resolved": "1.45 J/m²"}, "contact potential": {"bar": "missed, with an error in a change of 0.41 eV, against a bar of 0.30 and 0.82 for predicting no change", "least_change_taken_as_resolved": "0.45 eV"}}}, "warnings": ["The 4f electrons of Nd are held in the core, as for a trivalent atom, by pslibrary's PAW files with an added f projector that was set by agreement with VASP.", "Nothing tests how far the two crystals would react in time, or whether this interface could be grown. Other faces, endings or oxygen contents can give very different values."], "substrate": {"formula": "NdSe", "space_group": "Fm-3m", "lattice_lengths_A": [5.956, 5.956, 5.956], "face": "(100)", "cells_in_the_ending": 1, "outer_planes_before_relaxing": "NdSe, NdSe at 3.0 Å", "on_the_relaxed_bare_face": "each element's outermost atom lies at a depth of 0.0 Å for Se and 0.4 Å for Nd", "bare_work_function_eV": 2.59}, "film": {"formula": "Sn", "space_group": "I4_1/amd", "lattice_lengths_A": [5.836, 5.836, 3.185], "face": "(110)", "cells_in_the_ending": 1, "outer_planes_before_relaxing": "Sn, Sn at 2.1 Å", "note": "The lattice lengths are the unstrained crystal's, and the bare levels the strained film's.", "bare_work_function_eV": 4.58}, "fit": "8 cells of Sn(110) on 6 of NdSe(100), with [1-10] along [011], in 106.4 Å² and 96 atoms; the film is strained by +2.1% and −0.8% in the plane and −0.4% along its normal", "values": {"work_of_separation_J_per_m2": 1.24, "shortest_distance_across_A": 3.17, "contact_potential_eV": 2.0}, "standard_errors": {}, "definitions": {"work_of_separation_J_per_m2": "The energy to part the interface into two relaxed slabs, with the film still strained.", "shortest_distance_across_A": "The shortest distance between an atom of the substrate and one of the film.", "contact_potential_eV": "The film's work function less the substrate's, on the bare faces that join."}, "search": ["the learned potential PET-MAD, with D3's dispersion, relaxed 32 placings, and has a work of separation of 1.13 J/m² for this one", "NdSe ends, before relaxing and in one cell of its face, in NdSe, NdSe at 3.0 Å", "Sn ends, before relaxing and in one cell of its face, in Sn, Sn at 2.1 Å", "the potential has no spin, and was given La in place of Nd"], "other_endings": [], "bonding": "shortest distance across 3.17 Å (Sn–Nd, the film's atom first); contacts within 1.17 times their covalent radii and 0.7 Å of both atoms' shortest: Sn–Nd 9.4 per nm² at 3.17–3.85 Å", "structure": {"cell_A": [[8.423, 0.0, 0.0], [0.0, 12.635, 0.0], [0.0, 0.0, 35.84]], "symbols": "Nd Se Nd Se Nd Se Nd Se Nd Se Nd Se Nd Se Nd Se Nd Se Nd Se Nd Se Nd Se Nd Se Nd Se Nd Se Nd Se Nd Se Nd Se Nd Se Nd Se Nd Se Nd Se Nd Se Nd Se Sn Sn Sn Sn Sn Sn Sn Sn Sn Sn Sn Sn Sn Sn Sn Sn Sn Sn Sn Sn Sn Sn Sn Sn Sn Sn Sn Sn Sn Sn Sn Sn Sn Sn Sn Sn Sn Sn Sn Sn Sn Sn Sn Sn Sn Sn Sn Sn", "substrate_atoms": 48, "positions_from_the_learned_potential_A": [[2.1, 2.11, 6.86], [8.42, 0.01, 6.54], [8.42, 0.0, 9.73], [2.11, 2.11, 9.77], [2.11, 2.11, 12.75], [0.0, 0.0, 12.9], [8.42, 12.57, 16.13], [2.07, 2.11, 15.77], [2.1, 6.32, 6.86], [8.42, 4.22, 6.54], [8.42, 4.21, 9.73], [2.11, 6.32, 9.77], [2.11, 6.32, 12.75], [0.0, 4.21, 12.87], [8.42, 4.22, 16.05], [2.08, 6.32, 15.77], [2.1, 10.54, 6.86], [8.42, 8.43, 6.54], [8.42, 8.43, 9.73], [2.11, 10.53, 9.77], [2.11, 10.53, 12.75], [0.0, 8.43, 12.9], [8.42, 8.48, 16.16], [2.16, 10.53, 15.76], [6.32, 2.11, 6.86], [4.21, 0.01, 6.54], [4.21, 0.0, 9.73], [6.32, 2.11, 9.77], [6.32, 2.11, 12.75], [4.21, 0.0, 12.89], [4.21, 0.07, 16.1], [6.35, 2.1, 15.77], [6.32, 6.32, 6.86], [4.21, 4.22, 6.54], [4.21, 4.21, 9.73], [6.32, 6.32, 9.77], [6.32, 6.32, 12.75], [4.21, 4.21, 12.9], [4.21, 4.2, 16.17], [6.34, 6.32, 15.77], [6.32, 10.54, 6.86], [4.21, 8.43, 6.54], [4.21, 8.43, 9.73], [6.32, 10.53, 9.77], [6.32, 10.53, 12.75], [4.21, 8.42, 12.88], [4.21, 8.37, 16.07], [6.26, 10.53, 15.76], [2.47, 3.95, 29.3], [4.56, 3.12, 27.35], [2.45, 2.35, 25.23], [4.4, 4.24, 23.22], [2.37, 3.97, 21.01], [4.29, 2.52, 19.11], [6.68, 5.52, 29.3], [0.35, 4.69, 27.35], [6.67, 3.93, 25.23], [0.18, 5.82, 23.23], [6.49, 5.59, 21.06], [0.02, 4.14, 19.3], [2.47, 7.1, 29.3], [4.56, 6.27, 27.35], [2.45, 5.51, 25.23], [4.4, 7.41, 23.22], [2.33, 7.12, 21.04], [4.29, 5.77, 19.13], [6.68, 8.68, 29.3], [0.35, 7.85, 27.35], [6.67, 7.09, 25.23], [0.19, 8.98, 23.23], [6.56, 8.74, 21.04], [0.07, 7.27, 19.2], [2.47, 10.26, 29.3], [4.56, 9.43, 27.35], [2.45, 8.67, 25.23], [4.4, 10.56, 23.21], [2.27, 10.32, 21.04], [4.24, 8.89, 19.28], [6.68, 11.84, 29.3], [0.35, 11.01, 27.35], [6.67, 10.25, 25.23], [0.18, 12.14, 23.23], [6.58, 11.85, 21.02], [0.09, 10.47, 19.07], [2.47, 0.79, 29.3], [4.56, 12.59, 27.35], [2.45, 11.82, 25.23], [4.4, 1.08, 23.23], [2.31, 0.86, 21.07], [4.25, 12.03, 19.27], [6.68, 2.37, 29.3], [0.35, 1.54, 27.35], [6.67, 0.77, 25.23], [0.19, 2.67, 23.21], [6.49, 2.39, 21.04], [0.07, 1.02, 19.21]], "relaxed_positions_A": [[2.1, 2.11, 6.86], [8.42, 0.01, 6.54], [8.42, 0.0, 9.73], [2.11, 2.11, 9.77], [2.09, 2.11, 12.68], [-0.01, 0.0, 12.82], [8.4, 12.56, 16.01], [2.05, 2.11, 15.64], [2.1, 6.32, 6.86], [8.42, 4.22, 6.54], [8.42, 4.21, 9.73], [2.11, 6.32, 9.77], [2.1, 6.32, 12.68], [-0.01, 4.21, 12.76], [8.4, 4.22, 15.8], [2.06, 6.33, 15.63], [2.1, 10.54, 6.86], [8.42, 8.43, 6.54], [8.42, 8.43, 9.73], [2.11, 10.53, 9.77], [2.1, 10.53, 12.68], [-0.01, 8.42, 12.82], [8.4, 8.52, 16.0], [2.16, 10.54, 15.63], [6.32, 2.11, 6.86], [4.21, 0.01, 6.54], [4.21, 0.0, 9.73], [6.32, 2.11, 9.77], [6.31, 2.11, 12.68], [4.2, 0.0, 12.79], [4.19, 0.09, 15.89], [6.34, 2.11, 15.63], [6.32, 6.32, 6.86], [4.21, 4.22, 6.54], [4.21, 4.21, 9.73], [6.32, 6.32, 9.77], [6.31, 6.32, 12.68], [4.2, 4.21, 12.83], [4.19, 4.22, 16.04], [6.33, 6.33, 15.64], [6.32, 10.54, 6.86], [4.21, 8.43, 6.54], [4.21, 8.43, 9.73], [6.32, 10.53, 9.77], [6.31, 10.53, 12.68], [4.2, 8.43, 12.79], [4.19, 8.35, 15.88], [6.24, 10.54, 15.63], [2.32, 3.61, 29.17], [4.41, 2.78, 27.22], [2.3, 2.02, 25.09], [4.41, 4.42, 23.07], [2.39, 3.74, 20.78], [4.41, 2.57, 18.84], [6.53, 5.19, 29.17], [0.2, 4.36, 27.22], [6.52, 3.6, 25.09], [0.19, 6.0, 23.07], [6.48, 5.33, 20.88], [0.08, 4.22, 19.0], [2.32, 6.77, 29.17], [4.41, 5.94, 27.22], [2.3, 5.18, 25.09], [4.44, 7.6, 23.08], [2.35, 6.9, 20.88], [4.31, 5.84, 18.87], [6.53, 8.35, 29.17], [0.2, 7.52, 27.22], [6.52, 6.76, 25.09], [0.2, 9.16, 23.08], [6.56, 8.48, 20.84], [0.16, 7.35, 18.95], [2.32, 9.93, 29.17], [4.41, 9.1, 27.22], [2.3, 8.34, 25.09], [4.42, 10.75, 23.07], [2.26, 10.07, 20.89], [4.28, 8.97, 19.01], [6.53, 11.51, 29.17], [0.2, 10.68, 27.22], [6.52, 9.91, 25.09], [0.22, 12.33, 23.08], [6.62, 11.63, 20.82], [0.17, 10.53, 18.81], [2.32, 0.46, 29.17], [4.41, 12.26, 27.22], [2.3, 11.49, 25.09], [4.4, 1.26, 23.08], [2.33, 0.58, 20.87], [4.37, 12.1, 18.99], [6.53, 2.03, 29.17], [0.2, 1.2, 27.22], [6.52, 0.44, 25.09], [0.23, 2.87, 23.07], [6.51, 2.16, 20.9], [0.1, 1.08, 18.98]], "largest_force_eV_per_A": 0.036}, "run_times": ["structure search with the learned potential PET-MAD and D3 (96 atoms): 127 s on 16 vCPUs (AMD EPYC).", "r²SCAN+rVV10 relaxation of a slab in our DFT code, 3 runs (48 to 96 atoms): 47 to 239 s each on 16 vCPUs (AMD EPYC, Intel Xeon).", "r²SCAN+rVV10 single point of a slab in our DFT code, 3 runs (48 to 96 atoms): 35 to 282 s each on 16 vCPUs (AMD EPYC)."]}